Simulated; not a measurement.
{"formula": "C34H28N4", "space_group": "C2/m", "property": "refractive index and optical absorption", "method": {"name": "r²SCAN+rVV10 by independent particles, moved to HSE06's gap, without excitons, local fields, phonons or spin–orbit coupling", "program": "dft", "known_error": "In our tests on three crystals of molecules or rare-gas atoms the refractive index was 6 to 9% too high, partly because their relaxed cells are denser than the measured ones."}, "notes": ["Local fields, which are strong in a molecule or a molecular ion, would lower the index most along its bonds, and can halve the birefringence.", "The onsets rest on HSE06's gap, which is too narrow in such crystals, and leave out excitons, which lower a real edge and so take back much of that error, or reverse it. In our two tests, that gap lay 0.3 and 0.4 eV above the measured edge of absorption.", "Coordinates of k are in the reciprocal axes of the conventional cell."], "caution": "Some of these results are doubtful; see the notes after them.", "values": {"refractive_index_at_long_wavelengths": 1.89, "electronic_permittivity": 3.56, "refractive_index_at_589_nm": 2.0, "refractive_index_at_589_nm_by_polarisation": {"along b": 1.57, "at 5° from c": 1.98, "nearly perpendicular to the bc plane": 2.37}, "birefringence_at_long_wavelengths": 0.631, "birefringence_at_589_nm": 0.795, "abbe_number": null, "onset_of_direct_absorption_at_1_per_μm_eV": 1.64, "onset_above_band_gap_eV": 0.04, "onset_of_direct_absorption_at_10_per_μm_eV": 3.36, "direct_absorption_at_589_nm_per_μm": 0, "efficiency_of_an_ideal_solar_cell_0.5_μm_thick_by_direct_absorption_percent": 5.1}, "structure": {"cell": {"a": 19.149, "b": 6.62, "c": 12.588, "beta": 127.31}, "sites": [["C", "4i", 0.0144, 0, 0.4031], ["C", "4i", 0.0708, 0, 0.6355], ["C", "4i", 0.0854, 0, 0.5383], ["C", "4i", 0.1245, 0, 0.2457], ["C", "4i", 0.1431, 0, 0.7736], ["C", "4i", 0.1679, 0, 0.1761], ["C", "4i", 0.1725, 0, 0.5781], ["C", "4i", 0.268, 0, 0.2763], ["C", "4i", 0.312, 0, 0.4141], ["C", "4i", 0.3177, 0, 0.2288], ["C", "4i", 0.4039, 0, 0.5048], ["C", "4i", 0.4094, 0, 0.315], ["C", "4i", 0.4497, 0, 0.6465], ["C", "4i", 0.4536, 0, 0.4553], ["C", "4i", 0.4609, 0, 0.2672], ["C", "8j", 0.138, 0.8105, 0.0879], ["H", "4i", 0.0254, 0, 0.3285], ["H", "4i", 0.0532, 0, 0.1699], ["H", "4i", 0.2759, 0, 0.4548], ["H", "4i", 0.2852, 0, 0.1222], ["H", "4i", 0.411, 0, 0.6833], ["H", "4i", 0.4266, 0, 0.16], ["H", "8j", 0.0664, 0.1895, 0.0141], ["H", "8j", 0.1426, 0.1343, 0.308], ["H", "8j", 0.1573, 0.3262, 0.1482], ["H", "8j", 0.1663, 0.1957, 0.0345], ["N", "4i", 0.2018, 0, 0.8858], ["N", "4i", 0.2435, 0, 0.6113]], "relaxed_in": "r²SCAN+rVV10", "starting_structure": "a measured one from the Crystallography Open Database"}, "ground_state": {"method": "r²SCAN+rVV10", "program": "dft", "energy_above_hull_meV_per_atom": 189, "magnetic_order": "none"}, "notes_on_the_results": {"notes": ["Every transition is moved up by 0.58 eV, which makes the least direct gap 1.61 eV, as in HSE06. That is also its band gap, to within 0.02 eV.", "The transition across r²SCAN+rVV10's least direct gap, at the zone-boundary point k = (1, 0, 0), is weak: its Kane energy 2|p|²/m is 0.02 eV, as a mean over polarisations. The first transition at that point whose mean Kane energy is 1 eV or more lies 1.83 eV higher.", "Some polarisation reaches 1 per μm at 1.61 eV, but from 1.73 to 2.49 eV none does, and only at 4.03 eV do they all. The first polarisation lies nearly perpendicular to the bc plane and the last at 48° from a, 18° apart. In between, the strongest absorption falls back to 0.00 per μm, at 1.89 eV.", "Up to 9 eV, the mean ε₂, smoothed by 0.1 eV, has 5 peaks, of which the lowest in energy and the most prominent are 5.9 at 3.4 eV, 6.1 at 4.2 eV, 5.7 at 4.9 eV and 1.6 at 6.7 eV.", "The mean index rises by 0.1067 from 656 to 486 nm, for an Abbe number of 9.4, which doesn't count, since the crystal absorbs at or near those wavelengths.", "Sunlight (AM1.5G) offers 25.3 mA/cm² above the band gap of 1.60 eV, of which a film 500 nm thick on a mirror, with no reflection at its front, absorbs 4.4. With only the radiative loss of a perfect absorber with that gap, a film's efficiency would be 5.1%.", "A weaker band lies below the main absorption, and the onset at 1 per μm may be either's.", "The remaining notes are on the crystal's structure and ground state.", "Its volume ends 6% smaller than in the measured structure from which it began. The calculation leaves out thermal and zero-point expansion.", "In our tests on crystals of molecules, so narrow a gap in r²SCAN+rVV10 was typically 25 to 40% narrower than HSE06's, which may itself be too narrow."]}, "run_times": {"this_property": ["HSE06 single point with band energies (66 atoms, 30 k-points, bands at 5 k-points): 39 s on 32 vCPUs (AMD EPYC).", "r²SCAN+rVV10 single point with independent-particle optics (66 atoms, 36 k-points, 248 bands, k·p interpolation between the k-points): 55 s on 16 vCPUs (Intel Xeon).", "r²SCAN+rVV10 single point with independent-particle optics (66 atoms, 36 k-points, 1 k-point for the optics, 79 empty bands): 41 s on 16 vCPUs (Intel Xeon).", "Together these used 46 vCPU-minutes."]}}